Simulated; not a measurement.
{"formula": "La3AgAl3", "space_group": "C2/m", "property": "optical response and colour of a metal", "method": {"name": "r²SCAN", "program": "dft", "known_error": "In our tests on 21 metals, its reflectance near 633 nm missed the measured one by 4 percentage points in the median, but by 19 to 28 in copper, TiN and AuAl₂, and in an earlier test by 38 in VN."}, "notes": ["The spectrum is that of independent particles, without local fields or spin–orbit coupling. The free electrons' damping isn't calculated, but taken as 0.1 eV. The transitions between bands are smeared by 0.1 eV, and their lifetimes, which would smooth peaks and dips, are left out.", "A reflectance is a flat surface's at normal incidence, and the colour is that of its mirror reflection in daylight. They and ε are means over polarisations. The film is free-standing and has that mean ε, and the sunlight is AM1.5G. The sphere is far smaller than the wavelength, and a value for a range is a mean over photon energy.", "r²SCAN misplaces the f levels of La, so the transitions from or to them are unreliable.", "The lowest plasmon is taken as the first energy at which ε₁ rises through zero with an ε₂ under 2, or under 5 if that zero is sharp. The strongest peak of energy loss can lie far higher. Over 8 eV ε₁ often grazes zero, so the plasmon can be many eV wide, and another zero could have counted. Its energy hasn't been tested against measurement."], "values": {"unscreened_plasma_energy_of_free_electrons_eV": 2.31, "least_unscreened_plasma_energy_over_polarisations_eV": 2.09, "polarisation_of_plasmon_and_onset": "in the direction in which the crystal conducts best", "lowest_plasmon_eV": 11.92, "interband_onset_eV": null, "reflectance_percent": {"450 nm": 59, "550 nm": 59, "633 nm": 59, "650 nm": 59}, "permittivity_at_633_nm": {"ε1": -3.5, "ε2": 23}, "interband_ε2": {"0.5 eV": 78, "0.75 eV": 53, "1 eV": 37, "1.25 eV": 30, "1.5 eV": 26, "2 eV": 22, "3 eV": 10, "5 eV": 6.4}, "plasmonic_quality_−ε1/ε2_at_633_nm": 0.15, "colour_CIELAB": {"L*": 81, "a*": -1, "b*": 0, "C*": 1}, "sunlight_absorbed_by_an_opaque_piece_percent": 39, "daylight_through_a_10_nm_film_percent": 21, "width_of_hyperbolic_range_eV": 0.0, "absorption_of_a_small_sphere_in_water_um2_per_um3": {"400 to 700 nm": 17, "700 to 1350 nm": 4.8}, "mean_interband_ε2_from_800_to_2500_nm": 42}, "structure": {"cell": {"a": 11.031, "b": 4.834, "c": 14, "beta": 102.37}, "sites": [["La", "4i", 0.0064, 0, 0.2602], ["La", "4i", 0.1757, 0, 0.5541], ["La", "4i", 0.3551, 0, 0.8649], ["Ag", "4i", 0.3371, 0, 0.0984], ["Al", "4i", 0.1053, 0, 0.9703], ["Al", "4i", 0.305, 0, 0.2838], ["Al", "4i", 0.4831, 0, 0.59]], "relaxed_in": "r²SCAN", "starting_structure": "a calculated one from the Alexandria database"}, "ground_state": {"method": "r²SCAN", "program": "dft", "energy_above_hull_meV_per_atom": 55, "magnetic_order": "none"}, "notes_on_the_results": {"notes": ["The free electrons' plasma energy is 2.31 eV (2.6 at 14° from a, 2.2 at 26° from c and 2.1 along b). The plasmon is given for light polarised in the direction in which the crystal conducts best. That polarisation's ε₁ first rises through zero at 0.40 eV, but with an ε₂ of 115 that is too damped to count as a plasmon. The lowest zero that is sharp, or has little loss, is the plasmon at 11.92 eV.", "For light polarised in the direction in which the crystal conducts best, the ε₂ of the transitions between bands is already over 1 at 0.3 eV, the lowest energy that is looked at, so no onset is given. A clear window, in which it stays under 1 just above the plasmon, is looked for only where the plasmon lies under 5 eV.", "At 633 nm, by axis, ε is −6.5 + 24i at 26° from c, −5.2 + 20i at 38° from a and 1.1 + 26i along b. Depending on the polarisation, the reflectance runs from 57 to 62%, a contrast of 5 points.", "The absorption of a small sphere of it in water has no strong, clear peak between 0.5 and 5 eV, but rises to 79 μm² per μm³ by 5 eV. The sphere's plasmon needs ε₁ near −3.5 and a small ε₂.", "From 0.37 eV to 2.00 eV, ε₁ is negative for one polarisation and positive for another, and that is the widest of several such stretches. But to count as hyperbolic it has to be larger in size than ε₂ in both, and no such range is 0.05 eV wide. Within that stretch it comes nearest at 1.00 eV, where ε is −14 + 40i at 25° from a and 8.4 + 30i along b."]}, "run_times": {"this_property": ["r²SCAN single point with independent-particle optics (14 atoms, 200 k-points, 100-point k-mesh for the optics, 236 bands, k·p interpolation between the k-points): 46 s on 16 vCPUs (AMD EPYC)."]}}